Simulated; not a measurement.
{"formula": "C12H9CdCl2N3", "space_group": "P-1", "property": "spin–orbit splittings at the band edges", "method": {"name": "r²SCAN with spin–orbit coupling", "program": "dft", "known_error": "In our tests on 11 semiconductors with no atom heavier than tellurium, r²SCAN's split-off energies were typically 5% under the measured ones (in Carrier and Wei, arXiv:cond-mat/0403409), while its gaps are usually too narrow, and its spin splittings have had only one test against measurement (Sakano et al., arXiv:1205.3005)."}, "notes": ["The bands, and so the gap, were made self-consistent with spin–orbit coupling, with no atom moved.", "The crystal has an inversion, which with time reversal keeps every level twofold, so no band's spins are split.", "Coordinates of k are in the reciprocal axes of the conventional cell.", "The remaining notes are on the crystal's structure and ground state.", "In a crystal of molecules, the gap in r²SCAN+rVV10 was typically 35 to 45% narrower than by G₀W₀ in our tests."], "structure": {"cell": {"a": 7.687, "b": 8.801, "c": 9.377, "alpha": 103.36, "beta": 100.22, "gamma": 102.17}, "sites": [["Cd", "2i", 0.2021, 0.011, 0.1543], ["C", "2i", 0.1208, 0.397, 0.6673], ["C", "2i", 0.1363, 0.3082, 0.5297], ["C", "2i", 0.1548, 0.3447, 0.7978], ["C", "2i", 0.1895, 0.1655, 0.5261], ["C", "2i", 0.2109, 0.2048, 0.7969], ["C", "2i", 0.2283, 0.1168, 0.6589], ["C", "2i", 0.2688, 0.942, 0.4663], ["C", "2i", 0.3081, 0.8015, 0.3744], ["C", "2i", 0.3266, 0.674, 0.1351], ["C", "2i", 0.3529, 0.6779, 0.4306], ["C", "2i", 0.3724, 0.5461, 0.1821], ["C", "2i", 0.3849, 0.5485, 0.3319], ["N", "2i", 0.2157, 0.0536, 0.4084], ["N", "2i", 0.2781, 0.975, 0.6166], ["N", "2i", 0.2948, 0.7983, 0.2286], ["H", "2i", 0.0806, 0.5091, 0.6762], ["H", "2i", 0.1067, 0.3452, 0.4275], ["H", "2i", 0.1342, 0.4146, 0.9018], ["H", "2i", 0.2417, 0.167, 0.8984], ["H", "2i", 0.3263, 0.9131, 0.6885], ["H", "2i", 0.3162, 0.6794, 0.0195], ["H", "2i", 0.3619, 0.6833, 0.5485], ["H", "2i", 0.3982, 0.4466, 0.104], ["H", "2i", 0.4184, 0.4486, 0.3699], ["Cl", "2i", 0.0264, 0.8172, 0.8918], ["Cl", "2i", 0.5051, 0.1847, 0.1591]], "relaxed_in": "r²SCAN+rVV10", "starting_structure": "a measured one from the Crystallography Open Database"}, "values": {"r²SCAN_gap_without_the_coupling_eV": 2.79, "r²SCAN_gap_with_the_coupling_eV": 2.79, "valence_top_at": "zone-boundary point k = (0.5, 0, 0)", "conduction_bottom_at": "zone-boundary point k = (0.5, 0, 0)", "valence_spin_splitting_meV": 0, "valence_spin_splitting_coefficient_α_eV_Å": 0, "conduction_spin_splitting_meV": 0, "conduction_spin_splitting_coefficient_α_eV_Å": 0}, "ground_state": {"method": "r²SCAN+rVV10", "program": "dft", "energy_above_hull_meV_per_atom": 179, "magnetic_order": "none"}, "notes_on_the_results": {"notes": ["Without the coupling, neither edge is a threefold level that lies clear of the other bands, so no split-off energy is given.", "The remaining notes are on the crystal's structure and ground state.", "Its volume ends 5% smaller than in the measured structure from which it began. The calculation leaves out thermal and zero-point expansion."]}, "run_times": {"this_property": ["r²SCAN single point, 2 runs (54 atoms): 7 s (18 k-points) and 16 s (80 k-points) on 16 vCPUs (AMD EPYC).", "r²SCAN single point with band energies, 3 runs (54 atoms, 18 k-points): from 16 s (bands at 30 k-points) to 25 s (bands at 78 k-points) on 16 vCPUs, summing to 62 s.", "r²SCAN+SOC single point with band energies (54 atoms, 18 k-points, with a search for the band edges over many further k-points): 26 s on 16 vCPUs (AMD EPYC).", "Together these used 30 vCPU-minutes."]}}